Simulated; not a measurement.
{"formula": "Ta3O8", "space_group": "Pmma", "property": "magnetic moments under pressure", "method": {"name": "r²SCAN, from cells of slightly less and more volume with the shape and atoms relaxed, at 0 K", "program": "dft", "known_error": "In our tests of r²SCAN on three strongly magnetic metals, the net moment's fall with pressure was within 12% of the measured one in two of them, but three times too small in YFe₂, and in 29 crystals whose d ln m/d ln V was 1 or more, another meta-GGA found no magnetic order in half, and typically differed by a factor of two in the rest."}, "notes": ["The values leave out spin–orbit coupling.", "The remaining notes are on the crystal's structure and ground state.", "r²SCAN can give a metal moments that are too large, or that the real one lacks, and can choose the wrong order."], "caution": "The crystal's structure or ground state is in some doubt; see the notes after the results.", "values": {"log_moment_slope_with_log_volume": 0.41, "hydrostatic_bulk_modulus_GPa": 193}, "structure": {"cell": {"a": 16.848, "b": 3.886, "c": 9.03}, "sites": [["Ta", "2e", 0.25, 0, 0.0584], ["Ta", "2e", 0.25, 0, 0.6915], ["Ta", "4i", 0.0596, 0, 0.8142], ["Ta", "4i", 0.1296, 0, 0.4011], ["O", "2a", 0, 0, 0], ["O", "2e", 0.25, 0, 0.4636], ["O", "2f", 0.25, 0.5, 0.0495], ["O", "2f", 0.25, 0.5, 0.6974], ["O", "4i", 0.0218, 0, 0.3338], ["O", "4i", 0.132, 0, 0.6254], ["O", "4i", 0.1673, 0, 0.2011], ["O", "4i", 0.175, 0, 0.88], ["O", "4j", 0.0613, 0.5, 0.8258], ["O", "4j", 0.129, 0.5, 0.4125]], "relaxed_in": "r²SCAN", "starting_structure": "a calculated one from the Alexandria database"}, "ground_state": {"method": "r²SCAN", "program": "dft", "energy_above_hull_meV_per_atom": 91, "magnetic_order": "ferromagnetic", "kind_of_order_is_decided_in_this_method": false}, "notes_on_the_results": {"notes": ["With 2% less and more volume (steps of 0.02 in ln V), and the shape and atoms relaxed, in the same magnetic order, the pressure changes by +3.97 and −3.76 GPa, which is a bulk modulus of 193 GPa. Each 1% of volume changes a by 0.40%, b by 0.24% and c by 0.36%.", "The integral of the spin density's size, which is 0.12 μB per atom, changes by −0.84% when squeezed and by +0.78% when stretched, so d ln m/d ln V is 0.41. The net moment changes by −0.001 and 0.000 μB per formula unit.", "The remaining notes are on the crystal's structure and ground state.", "The magnetic order is undecided, since the lowest states are too close to rank with confidence.", "The ground state's Fermi level lies about 0.5 eV below a gap of about 2.7 eV, with 4 holes between them for every 44 atoms. The crystal's carriers and moments are those of holes in its anions' p bands. A functional without exact exchange spreads such holes too far, and so can a hybrid on the same symmetric structure. A real crystal would probably trap them, on single anions or in bonds between two, and not be a magnetic metal."]}, "run_times": {"this_property": ["r²SCAN relaxation in a fixed cell, 8 runs (44 atoms, 144 k-points, spin-polarised): from 2.4 min (6 steps) to 3.7 min (5 steps) on 16 vCPUs (AMD EPYC), summing to 23 min."]}}